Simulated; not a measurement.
{"formula": "La3PtSn3", "space_group": "C2/m", "property": "Bader charges", "method": {"name": "r²SCAN, with Bader's analysis of the density", "program": "our DFT code", "known_error": "In our tests on over 100 crystals, our DFT code's and VASP's mean charges of an element differed by 0.01 e in the median, and by about 0.3 e at most, in perchlorates, where our DFT code's match a calculation with all the electrons."}, "notes": ["Sites are numbered by element in the order of the structure's list, and are given only where an element's atoms differ by 0.05 e or more.", "A Bader charge is not an oxidation state: in a salt it's usually smaller, and in an alloy it also counts how the atoms share the space.", "Our own script averages the atoms' charges, and gives any maximum of the density on a bond between two like atoms of a non-metal or metalloid to those atoms.", "Electrons between the atoms, as in an electride, count as an atom's unless the density has a maximum there.", "The values leave out spin–orbit coupling.", "The remaining notes are on the crystal's structure and ground state.", "r²SCAN can give a metal moments that are too large, or that the real one lacks, and can choose the wrong order."], "caution": "The crystal's structure or ground state is in some doubt; see the notes after the results.", "structure": {"cell": {"a": 11.638, "b": 4.731, "c": 15.678, "beta": 110.66}, "sites": [["La", "4i", 0.0306, 0, 0.3842], ["La", "4i", 0.1, 0, 0.9234], ["La", "4i", 0.2468, 0, 0.2401], ["Pt", "4i", 0.2439, 0, 0.6144], ["Sn", "4i", 0.3513, 0, 0.4673], ["Sn", "4i", 0.3796, 0, 0.9221], ["Sn", "4i", 0.4628, 0, 0.7629]], "relaxed_in": "r²SCAN", "starting_structure": "a calculated one from the Alexandria database"}, "values": {"mean_charges_e": {"La": 1.39, "Pt": -1.56, "Sn": -0.87}, "charges_of_unlike_sites_e": {"La1": 1.46, "La2": 1.29, "La3": 1.43, "Sn1": -0.22, "Sn2": -1.29, "Sn3": -1.11}, "mean_basin_volumes_Å3": {"La": 25.2, "Pt": 28.5, "Sn": 32.6}}, "ground_state": {"method": "r²SCAN", "program": "our DFT code", "energy_above_hull_meV_per_atom": 19, "magnetic_order": "ferromagnetic", "kind_of_order_is_decided_in_this_method": false}, "notes_on_the_results": {"notes": ["The remaining notes are on the crystal's structure and ground state.", "The magnetic order is undecided, since the lowest states are too close to rank with confidence."]}, "run_times": {"this_property": ["Our DFT code, r²SCAN single point with Bader charges (14 atoms, 300 k-points, spin-polarised): 2.6 min on 16 vCPUs (AMD EPYC)."]}}